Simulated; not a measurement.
{"film": "Ni2Al3", "face": "Ni₂Al₃(10-11)", "precursor": "Ni(CH2CHCH2)Cp", "co_reactants": ["Al(CH3)3", "H2"], "abbreviations": {"CpH": "cyclopentadiene, C5H6", "Cp": "cyclopentadienyl, C5H5"}, "about": "A calculated cycle of thermal atomic layer deposition (ALD), in growth on one face of the film itself, so it says nothing of nucleation on another material. Its values are calculated, and use a measurement only where they say so. The precursor and the process may never have been tried, and volatility wasn't calculated. * marks an adsorbed species, (g) a gas and (s) a solid. Formulas show which atoms are joined, and no multiple bonds.", "caveat": "In rev-vdW-DF2's tests of this slab with Cl, CO and an adatom, a finer k-mesh than the energies' moved an energy of adsorption by up to 0.01 eV (0.9%), a wider cell (where the site was the same) by 0.01 eV (0.9%), and more held layers by 0.04 eV (2.9%), where the percentages are of those energies' mean size.", "series": ["Thermal ALD on Ni₂Al₃(10-11) with Al(CH3)3 and then H2, in which the metal's precursor changes", "Thermal ALD on Ni₂Al₃(10-11) from Ni(CH2CHCH2)Cp, in which the co-reactant changes", "Thermal ALD from Ni(CH2CHCH2)Cp and Al(CH3)3 and then H2, in which the film or its face changes"], "conditions": "Ni(CH2CHCH2)Cp at 10 Pa for 2 s, then Al(CH3)3 at 100 Pa for 10 s, then H2 at 100 Pa for 10 s, each followed by 5 s in vacuum. Single Al(CH3)3 units are in equilibrium with larger molecules, which are taken to land as such units with no barrier.", "method": {"slab": "The slab was cut from the crystal at rev-vdW-DF2's lattice (a = 4.023, c = 4.895 Å), and is 8.5 Å thick, with its lowest 56% of atoms held and Al outermost. In rev-vdW-DF2 it had the lowest surface energy of 27 endings of 9 low-index faces that aren't polar, each in its smallest cell, at chemical potentials midway between those of the film's equilibria with its two neighbouring solids.", "dft": "Plane-wave PAW DFT in our DFT code. Each adsorbed fragment and each step was calculated alone on a slab about 11 to 14 Å wide. Learned potentials proposed poses and paths, and rev-vdW-DF2 gave the structures and the adsorbates' harmonic vibrations. r²SCAN+rVV10, optB88-vdW and RPBE are single points on those. optB88-vdW is close kin to rev-vdW-DF2, so their agreement shows little. RPBE has no dispersion, and can leave a molecule unbound on those structures, which acts as a false barrier to its landing, so its kinetics means little for bulky precursors.", "network": "The steps were listed by rule: the loss of each ligand, the scissions of small fragments, chosen transfers of H and of ligands, and the ways to volatile products. A step outside that list may be faster. A metal complex or silane that any of our cycles doses is taken only in the pose in which it lands, even where a step makes it on the face. Some have a form that is lower by 0.2 to about 2 eV, so such a step can be far too slow. A larger ligand breaks down only by the one or two routes that a rough search with the learned potential PET-MAD found easiest, and takes H in one order. That choice matters: for one Ru precursor, adding other cycles' carbon fragments cut the growth 7 to 600 times, and the precursor's own deposition thousands of times. The co-reactant by itself runs on all this cycle's steps, which depend on the precursor's ligands, so its own deposit, and whether growth counts as self-limited, can differ greatly between cycles on one face.", "rates": "Harmonic transition-state theory, on the adsorbates' own modes less a saddle's lowest, with those under 50 cm⁻¹ raised to that, and ideal gases with their full entropy. There's no tunnelling, and equivalent paths count once. Diffusion and a molecule's landing in its adsorbed state are assumed to have no barrier. An atom joins or leaves a solid, with no barrier, as a bare adatom. On a flat face a lone one usually lies well above the solid, so the last ligand may leave more easily at a real step or island. A metal atom can also do so with one of the face's O, as at a kink, and in a further run with one halogen. Either can give etching, which may or may not be real. Where DFT's layers of a compound film's own elements, or of Al or Zn, gather into islands, atoms also pass straight between those and the solids, which can speed etching as well as growth, though a step's values are a lone adatom's. Other atoms first have to leave theirs.", "simulation": "Our own mean-field rate equations, with 15 sites a nm² and nothing fitted to measurements, ran from the clean face for up to 100 cycles. Residues can go on building up for thousands, so even a growth that isn't marked as still changing may later fall, or stop. By-products never return, one with a metal, Si or B but no C or H leaves no faster than its vapour pressure in that functional allows (where it isn't also a reactant, and the calculated solids and 100 Pa of O2 can make it up; RPBE's is often many powers of ten above the others', and can give false etching), and the face keeps its structure. In a cycle, residues stay on top and block the face, and a solid that their chemical potentials favour is only noted. The precursor was also run by itself, on the steps that all its cycles on this face share, and once more with its metal's carbides, nitrides, oxides and phosphides free to grow and one atomic layer of the film within reach. Any carbon of its own can also become graphite, with no barrier, in a third such run, and in no other. In those three its own O, and its N except on a nitride, are crowded as its other fragments are. No other solid has a surface of its own, so the model can miss the growth of an oxide that ends a real window. The cycles ended sooner only where they repeated exactly, or were very slow to integrate. Any others are marked as still changing if their deposit varied by over 5% plus 0.005 atoms a nm² in the last 30, unless they swing. A swing's mean can depend on the time steps. The metal and each calculated compound of the film's two elements can grow, with no barrier to nucleation or to mixing, though a bare metal atom reaches a compound only through its pure solid, and one atomic layer of the earlier film can react in each cycle, or in the whole of a reactant's run by itself. Many windows rest on that depth. Bare foreign adatoms that are under 1e-20 a site name no solid, unless the face also holds islands of them, or bare carbon chains.", "crowding": "A fragment's binding weakens as in DFT's layers of it, or of one with the same two or more atoms other than H, and steeply beyond the densest, which a small cell can make too sharp for a large ligand. Any other, and NH3, is raised by the layer's spreading pressure times its van der Waals footprint, and if it's volatile by at most its binding. Any attraction in DFT's layers is left out, unless single atoms gather into islands. A gas with a calculated vapour pressure counts as volatile above 1e-4 Pa, a sharp switch that can itself start or stop the growth. Only this cycle's own layers lend their curves, so another cycle on this face may crowd the same fragment differently. A molecule that may lie on top of the layer takes almost no room, so one that evaporates slowly can pile up past a layer. A metal complex's saddle is raised as its reactants are, and any other by the mean of its two sides. There are no hydrogen bonds between unlike species, so NH3 and H2O are hindered too much. In 5678 of our rev-vdW-DF2 calculations of a fragment or a saddle in a layer of another, made after this rule was chosen, the mean rise was 0.52 eV, and 0.80 eV by this rule, whose mean error was 0.50 eV (77% of the rises' mean size). 40% of those layers were of O, CO, Cl or F, and 75% on pure metals. A full layer can jam, since a step's products need their whole size in it, which can give a false lack of growth. Growth can be very sensitive to those sizes: making one residue 7% smaller cut one cycle's a hundredfold, and giving fragments that differ only in H their own sizes, in place of one, moved some onsets by over 200 K, in several functionals alike. The model also assumes that H crowds only H, that bare metal atoms crowd only each other, that a co-reactant's own O, N, halogen, Si, B, Al or Zn species crowd only each other (but for O beside a halide or oxide precursor), and that all the rest crowd each other. In DFT's layers those groups do crowd each other. The assumption stands in for a real layer's defects and for reactions on top of it, so the groups' amounts can add up to more than a real face holds. One further run has a single group. Where a layer was calculated in two cells, and its lone fragment binds more strongly in the wider one than in the narrower, that gain is left out, as is any smaller repulsion."}, "checks_against_measurements": ["This model missed our pass mark against published processes (70% of each outcome right, and temperatures within 50 K, better than guessing their median and 75% in order). So did an earlier version, whose cases guided its changes. It ran at its own doses, on flat faces, and is fitted to no case, but wasn't built blind to any. Growth counted, self-limited or not, at any temperature that the paper tried, unless one foreign solid stayed favoured. The figures are rev-vdW-DF2's. Its new cases are too few for a pass. Of 6 processes that grew the metal, it grew it in 3, but all of those are just old cases with one more dose. In 6 that grew an oxide or a nitride, it grew no metal, but nothing else either. For 7 precursors, its temperatures of decomposition were a mean 219 K from the published ones (42% of the absolute temperature; +162 K with its sign), or 120 K (23%; +40 K) if their carbon can become graphite, against 85 K for guessing their median. Many of the published ones are only upper bounds, and one is disputed. On the old cases, which are no test of the changes, it grew the metal in 19 of the 24 that did (RPBE in 4, and rev-vdW-DF2 in 2 if every adsorbate crowds every other), and wrongly in 3 of the 11 that didn't. It was off by 78 K (16%; +58 K) in 18 lowest reported temperatures of growth, against 47 K for guessing, and by 267 K (50%; +255 K) in 8 of decomposition, or 126 K (24%; +37 K) with graphite, against 86 K. Temperatures outside 50 to 650 °C count as those ends, and without graphite 9 of the 15 precursors didn't decompose below 650 °C. Most of the processes that grew the metal burn the ligands of Ru, Rh or Ir, and none confirms the model's growth from a chloride, or of a silicide or an aluminide.", "The model also missed our pass mark on published processes for Co, Cu, Ni, Pt, W and four nitrides, with no silicide or aluminide among them. They were listed beforehand, but the model was then changed after runs on closely related cycles, and a few weren't calculated. In rev-vdW-DF2 it grew the metal in 13 of 15 that did (7 if every adsorbate crowds every other, and 4 in RPBE), though two of those were only a Cu precursor's own decomposition. The count stayed at 13 until more of nitrogen's steps were added, which made it 14, but that came after these results had been seen, so the gain is no test. It grew the metal in just 2 of 12 more that had been set aside as poorer tests. It grew a conducting nitride in 2 of 10 that did, and only from 450 °C. Of 28 that gave an oxide, another nitride or nothing, it wrongly grew the conductor in 11 (4 with that crowding), and nothing in 14. With O₂ or O₃ as the only co-reactant, all 12 processes of Co, Cu, Ni and W really gave oxides, but it gave the metal in 7. It was off by a mean 122 K (23% of the absolute temperature; +89 K with its sign) in 11 lowest reported temperatures of growth, most of all on the nitrides, against 79 K for guessing their median. In 11 temperatures of decomposition, many only bounds and none on Cu or Ni, it was off by 264 K (51%; +264 K), or 135 K (26%; +84 K) with graphite, against 66 K. Those figures count as 650 °C the 2 that didn't grow below that, and the 7 that didn't decompose (1 with graphite).", "Against the tabulated enthalpies of 26 whole reactions of 12 precursors (halides, carbonyls and RuO₄), for each molecule of precursor, the mean absolute error was 1.57 eV (47% of the mean size) in rev-vdW-DF2, 1.59 (47%) in r²SCAN+rVV10, 1.94 (57%) in optB88-vdW and 1.76 (52%) in RPBE. Every one was too far uphill in every method, so the methods' spread doesn't show this error. VASP repeated three of them in all but RPBE, and was a further 0.05 to 0.36 eV uphill (2% to 13% of the error). In rev-vdW-DF2, 93 differences between them of over 0.3 eV (5.1 on average) were 15% off, and 95% had the right sign. So rev-vdW-DF2 missed our pass mark (0.5 eV and 15%). For 3 that burn two precursors' ligands, the mean absolute error was 5.53 eV (8.9% of the mean size) in rev-vdW-DF2, 4.46 (7.1%) in r²SCAN+rVV10, 5.67 (9.1%) in optB88-vdW and 4.88 (7.8%) in RPBE. So rev-vdW-DF2 missed our pass mark (the same).", "Against 15 barriers of small molecules on Ru, Rh, Ir and NiAl, derived from measurements (three are those of functionals that match molecular beams, one of them RPBE), the mean absolute error was 0.41 eV (46% of the mean size) in rev-vdW-DF2, 0.50 (55%) in r²SCAN+rVV10, 0.35 (39%) in optB88-vdW and 0.16 (18%) in RPBE. On average rev-vdW-DF2 put the 7 from the gas 0.56 eV (77%) too low, the 5 splittings on the surface 0.29 eV (31%) too low and the 3 recombinations 0.28 eV (22%) too high. In rev-vdW-DF2, 29 differences between them of over 0.2 eV (0.87 on average) were 58% off, and 86% had the right sign. So rev-vdW-DF2 missed our pass mark (0.2 eV and 25%, with differences under 50% off and 85% right in sign). RPBE met it. Trends between faces are barely tested. No measured case had a halogen, a precursor or a large ligand, or was on Mo or a silicide.", "Against 9 binding energies of H, O and small molecules on Ru, Rh and Ir, derived from measurements, the mean absolute error was 0.33 eV (29% of the mean size) in rev-vdW-DF2, 0.49 (43%) in r²SCAN+rVV10, 0.33 (29%) in optB88-vdW and 0.29 (25%) in RPBE. In rev-vdW-DF2, all of them were too strong. RPBE's error is mostly that of NH₃ and two alkanes, which it binds too weakly or not at all. In rev-vdW-DF2, 7 differences between them of over 0.2 eV (0.61 on average) were 25% off, and 100% had the right sign. So rev-vdW-DF2 missed our pass mark (0.2 eV and 25%, with differences under 50% off and 85% right in sign). Trends between faces are barely tested. No measured case had a halogen, a precursor or a large ligand, or was on Mo or a compound."], "this_network": {"fragments": 69, "steps": {"with a saddle": 98, "with no saddle on their lowest proposed path": 1, "with an estimated top": 3}, "layers": 12}, "how_steps_are_given": "All are for the bare face, and count from reactants that lie apart, so crowding changes them. A rate is the constant times each reactant's coverage, and a landing's is for one site at its dose's pressure. The bonds and the prefactor are rev-vdW-DF2's, and the prefactor goes with the electronic barrier at 300 °C. The lists of fastest steps rank only scissions, chosen transfers and desorption, and not additions or most other reverse steps, which may be faster.", "cycle": {"simulation": "rev-vdW-DF2's at 400 °C", "outcome": "the cycles deposit an excess of the co-reactant's metal, with solid C favoured; the co-reactant by itself, from the clean face, goes on depositing its own metal", "route": "A closed route for one unit of film, which doesn't run at any useful rate. It's pieced together from the commonest steps in any of that simulation's cycles, with a preference for taking up a co-reactant and for ordinary by-products.", "net": {"reaction": "2 Ni(CH2CHCH2)Cp(g) + 7 Al(CH3)3(g) + 17/2 H2(g) → Ni2Al3(s) + 2 Al(CH2CHCH2)(CH3)2(g) + 2 AlCp(g) + 17 CH4(g)", "electronic energy, and free energy at 200, 300 and 400 °C with each gas at 1 bar, in eV": {"rev-vdW-DF2": [-14.15, -13.24, -13.35, -13.4], "r²SCAN+rVV10": [-14.65, -13.74, -13.85, -13.89], "optB88-vdW": [-13.62, -12.71, -12.82, -12.87], "RPBE": [-14.46, -13.56, -13.66, -13.71]}, "agreement": "The functionals agree on the sign at 300 °C, where they differ by up to 1.03 eV, or 8% of its mean size.", "by_other_methods": {"about": "Enthalpy at 298 K, partly from measurement. The gases and the solid's free atoms are in each method, in Gaussians, with rev-vdW-DF2's vibrations. The atoms condense by their elements' measured enthalpies of sublimation (CRC Handbook, 2000), and a compound forms from its elements in rev-vdW-DF2. It has no spin–orbit coupling, whose lowering of a heavy atom would put deposition further downhill. No rate or simulation uses it. Against the tabulated enthalpies of 12 reductions of gaseous halides and oxides by H₂, the mean absolute error was 0.46 eV (20% of the mean size) in ωB97M-V, 0.55 (23%) in ωB97M(2) and 0.35 (15%) in CCSD(T). So ωB97M-V missed our pass mark (0.5 eV and 15%). On the 26 reactions by which the slabs' methods were checked, the mean absolute error was 0.72 eV (21% of the mean size) in ωB97M-V, 0.85 (25%) in ωB97M(2) and 0.32 (9.4%) in CCSD(T). On the 3 that burn ligands, the mean absolute error was 1.68 eV (2.7% of the mean size) in ωB97M-V, 1.68 (2.7%) in ωB97M(2) and 0.32 (2.1%) in CCSD(T) (on the 1 that gave a value). No scored case had Rh or Ir. The double hybrid ωB97M(2) can break down on Ni and Co complexes: it gives 4.0 eV for Ni(CO)4 → Ni + 4 CO, over twice CCSD(T)'s 1.9. No scored case had Co.", "enthalpy_at_25_°C_eV": {"CCSD(T)": -11.64, "ωB97M-V": -13.71, "ωB97M(2)": -10.02}}}, "doses": [{"dose": "Ni(CH2CHCH2)Cp", "sum": "4 Al(s) + 2 Ni(CH2CHCH2)Cp(g) + 3 Al* → Ni2Al3(s) + 2 AlCp(g) + 2 Al(CH2CHCH2)*", "steps": [{"step": "Ni(CH2CHCH2)Cp(g) → Ni(CH2CHCH2)(Cp)*", "times": "2", "rev-vdW-DF2": [-1.16, 0.0, 3.8, 3.8, 3.7], "r²SCAN+rVV10": [-1.26, 0.0, 3.8, 3.8, 3.7], "optB88-vdW": [-1.27, 0.0, 3.8, 3.8, 3.7], "RPBE": [-0.37, 0.0, 3.1, 2.6, 2.2]}, {"step": "Ni(CH2CHCH2)(Cp)* → Ni(Cp)* + CH2CHCH2*", "times": "2", "rev-vdW-DF2": [-3.51, 0.29, 9.8, 10.3, 10.7], "r²SCAN+rVV10": [-3.61, 0.4, 8.7, 9.4, 9.9], "optB88-vdW": [-3.54, 0.31, 9.6, 10.2, 10.6], "RPBE": [-3.1, 0.65, 6.0, 7.2, 8.0], "bonds_at_the_saddle": "Ni–C 2.21 Å", "log10_prefactor": 12.9}, {"step": "Ni(Cp)* → Ni* + (Cp)*", "times": "2", "rev-vdW-DF2": [0.71, 1.43, -2.2, 0.2, 2.0], "r²SCAN+rVV10": [1.11, 1.73, -5.3, -2.4, -0.2], "optB88-vdW": [0.59, 1.36, -1.5, 0.8, 2.5], "RPBE": [0.89, 1.75, -5.6, -2.6, -0.4], "bonds_at_the_saddle": "Ni–C 2.28 Å", "log10_prefactor": 12.8}, {"step": "Al(s) → Al*", "times": "4", "reaction_energy_eV": {"rev-vdW-DF2": -0.08, "r²SCAN+rVV10": 0.0, "optB88-vdW": -0.17, "RPBE": -0.1}}, {"step": "Al* + (Cp)* → Al(Cp)*", "times": "2", "rev-vdW-DF2": [0.81, 2.4, 4.5, 5.9], "r²SCAN+rVV10": [0.78, 2.4, 4.4, 5.8], "optB88-vdW": [0.85, 1.06, 2.3, 4.3, 5.8], "RPBE": [0.25, 0.9, 4.0, 5.7, 7.0], "bonds_at_the_saddle": "Al–C 2.46 Å", "log10_prefactor": 13.7}, {"step": "Al(Cp)* → AlCp(g)", "times": "2", "rev-vdW-DF2": [1.69, 1.69, -1.4, 1.5, 3.6], "r²SCAN+rVV10": [1.94, 1.94, -4.0, -0.6, 1.7], "optB88-vdW": [1.69, 1.69, -1.4, 1.6, 3.6], "RPBE": [1.34, 1.34, 2.4, 4.6, 6.2], "log10_prefactor": 16.4}, {"step": "Al* + CH2CHCH2* → Al(CH2CHCH2)*", "times": "2", "rev-vdW-DF2": [0.68, -0.8, 1.6, 3.3], "r²SCAN+rVV10": [0.66, 1.48, -2.9, -0.1, 1.8], "optB88-vdW": [0.7, 1.3, -0.9, 1.5, 3.2], "RPBE": [0.65, 1.39, -1.9, 0.7, 2.5], "bonds_at_the_saddle": "Al–C 3.66 Å", "log10_prefactor": 12.9}, {"step": "Ni* → Ni(s)", "times": "2", "reaction_energy_eV": {"rev-vdW-DF2": 0.06, "r²SCAN+rVV10": -0.2, "optB88-vdW": 0.13, "RPBE": 0.2}}, {"step": "3/4 Ni(s) + Al* → 1/4 Ni3Al4(s)", "times": "8/3", "reaction_energy_eV": {"rev-vdW-DF2": -1.03, "r²SCAN+rVV10": -1.13, "optB88-vdW": -0.97, "RPBE": -0.96}}, {"step": "2 Ni3Al4(s) + Al* → 3 Ni2Al3(s)", "times": "1/3", "reaction_energy_eV": {"rev-vdW-DF2": -0.41, "r²SCAN+rVV10": -0.43, "optB88-vdW": -0.48, "RPBE": -0.31}}]}, {"dose": "Al(CH3)3", "sum": "10 Al(s) + 7 Al(CH3)3(g) + 2 Al(CH2CHCH2)* → 2 Al(CH2CHCH2)(CH3)2(g) + 17 Al(CH3)*", "steps": [{"step": "Al(CH3)3(g) → Al(CH3)3*", "times": "7", "rev-vdW-DF2": [-1.17, 0.0, 5.0, 4.9, 4.9], "r²SCAN+rVV10": [-1.32, 0.0, 5.0, 4.9, 4.9], "optB88-vdW": [-1.18, 0.0, 5.0, 4.9, 4.9], "RPBE": [-0.38, 0.0, 3.7, 3.2, 2.9]}, {"step": "Al(CH3)3* → Al(CH3)2* + CH3*", "times": "7", "rev-vdW-DF2": [-0.58, 0.0, 12.8, 12.7, 12.7], "r²SCAN+rVV10": [-0.64, 0.02, 12.5, 12.5, 12.5], "optB88-vdW": [-0.58, 0.0, 12.8, 12.8, 12.8], "RPBE": [-0.65, 0.0, 12.9, 12.8, 12.8], "bonds_at_the_saddle": "Al–C 2.43 Å", "log10_prefactor": 12.7}, {"step": "Al(CH3)2* → Al(CH3)* + CH3*", "times": "7", "rev-vdW-DF2": [-0.64, 0.01, 12.8, 12.8, 12.8], "r²SCAN+rVV10": [-0.61, 0.06, 12.3, 12.4, 12.5], "optB88-vdW": [-0.7, 0.0, 12.9, 12.9, 12.9], "RPBE": [-0.75, 0.0, 12.8, 12.8, 12.9], "bonds_at_the_saddle": "Al–C 2.41 Å", "log10_prefactor": 12.9}, {"step": "Al(CH2CHCH2)* + CH3* → Al(CH2CHCH2)(CH3)*", "times": "2", "rev-vdW-DF2": [0.2, 0.86, 2.9, 4.4, 5.5], "r²SCAN+rVV10": [0.11, 0.96, 1.8, 3.5, 4.8], "optB88-vdW": [0.23, 0.85, 3.0, 4.5, 5.6], "RPBE": [0.26, 0.98, 1.5, 3.3, 4.5], "bonds_at_the_saddle": "Al–C 2.78 Å", "log10_prefactor": 11.9}, {"step": "Al(CH2CHCH2)(CH3)* + CH3* → Al(CH2CHCH2)(CH3)2*", "times": "2", "rev-vdW-DF2": [0.33, 4.6, 5.8, 6.7], "r²SCAN+rVV10": [0.35, 0.69, 4.4, 5.7, 6.6], "optB88-vdW": [0.32, 0.7, 4.2, 5.5, 6.5], "RPBE": [0.43, 0.84, 2.8, 4.4, 5.5], "bonds_at_the_saddle": "Al–C 2.55 Å", "log10_prefactor": 11.7}, {"step": "Al(CH2CHCH2)(CH3)2* → Al(CH2CHCH2)(CH3)2(g)", "times": "2", "rev-vdW-DF2": [2.23, 2.23, -4.7, -0.6, 2.3], "r²SCAN+rVV10": [2.38, 2.38, -6.3, -1.9, 1.2], "optB88-vdW": [2.28, 2.28, -5.2, -1.0, 1.9], "RPBE": [1.09, 1.09, 7.4, 9.4, 10.8], "log10_prefactor": 19.0}, {"step": "Al(s) → Al*", "times": "10", "values": "as above"}, {"step": "Al* + CH3* → Al(CH3)*", "times": "10", "rev-vdW-DF2": [0.22, 0.93, 2.7, 4.4, 5.6], "r²SCAN+rVV10": [0.18, 0.99, 2.1, 3.9, 5.2], "optB88-vdW": [0.22, 0.98, 2.2, 4.0, 5.2], "RPBE": [0.11, 1.04, 1.6, 3.5, 4.8], "bonds_at_the_saddle": "Al–C 2.46 Å", "log10_prefactor": 12.6}]}, {"dose": "H2", "sum": "17 Al(CH3)* + 17/2 H2(g) → 14 Al(s) + 3 Al* + 17 CH4(g)", "steps": [{"step": "H2(g) → H2*", "times": "17/2", "rev-vdW-DF2": [-0.05, 0.0, 5.8, 5.7, 5.7], "r²SCAN+rVV10": [-0.05, 0.0, 5.8, 5.7, 5.7], "optB88-vdW": [-0.06, 0.0, 5.8, 5.7, 5.7], "RPBE": [0.01, 0.01, 5.8, 5.7, 5.7]}, {"step": "H2* → 2 H*", "times": "17/2", "rev-vdW-DF2": [-0.8, 0.24, 8.2, 8.4, 8.6], "r²SCAN+rVV10": [-0.92, 0.27, 7.9, 8.2, 8.4], "optB88-vdW": [-0.87, 0.26, 8.0, 8.3, 8.5], "RPBE": [-0.73, 0.32, 7.3, 7.7, 8.0], "bonds_at_the_saddle": "H–H 0.92 Å", "log10_prefactor": 10.6}, {"step": "Al(CH3)* + H* → Al* + CH4*", "times": "17", "rev-vdW-DF2": [0.25, 1.81, -6.1, -2.7, -0.4], "r²SCAN+rVV10": [0.35, 1.92, -7.2, -3.7, -1.2], "optB88-vdW": [0.31, 1.93, -7.3, -3.8, -1.3], "RPBE": [0.19, 1.82, -6.2, -2.8, -0.4], "bonds_at_the_saddle": "Al–C 2.22 Å, C–H 1.50 Å", "log10_prefactor": 13.2}, {"step": "CH4* → CH4(g)", "times": "17", "rev-vdW-DF2": [0.13, 0.13, 11.2, 11.2, 11.2], "r²SCAN+rVV10": [0.14, 0.14, 11.1, 11.2, 11.2], "optB88-vdW": [0.16, 0.16, 10.8, 11.0, 11.0], "RPBE": [-0.05, 0.0, 13.0, 12.8, 12.6], "log10_prefactor": 12.4}, {"step": "Al* → Al(s)", "times": "14", "reaction_energy_eV": {"rev-vdW-DF2": 0.08, "r²SCAN+rVV10": 0.0, "optB88-vdW": 0.17, "RPBE": 0.1}}]}]}, "competing_reactions": {"fastest_steps_of_each_reactant_and_ligand": {"Ni(CH2CHCH2)(Cp)*": [{"step": "Ni(CH2CHCH2)(Cp)* → Ni(cyclo[CCHCHCHCH])(CH2CHCH2)* + H*", "note": "Its top isn't a converged saddle, but is held where a learned potential's was.", "rev-vdW-DF2": [-2.56, 0.03, 12.1, 12.1, 12.1], "r²SCAN+rVV10": [-2.62, 0.09, 11.5, 11.6, 11.7], "optB88-vdW": [-2.61, 0.02, 12.1, 12.2, 12.2], "RPBE": [-1.93, 0.24, 9.9, 10.3, 10.6], "log10_prefactor": 12.4}, {"step": "Ni(CH2CHCH2)(Cp)* → Ni(Cp)* + CH2CHCH2*", "values": "as above"}, {"step": "Ni(CH2CHCH2)(Cp)* → Ni(CH2CHCH)(Cp)* + H*", "rev-vdW-DF2": [-2.32, 0.53, 8.1, 9.0, 9.6], "r²SCAN+rVV10": [-2.32, 0.6, 7.4, 8.4, 9.1], "optB88-vdW": [-2.44, 0.56, 7.8, 8.7, 9.4], "RPBE": [-1.79, 0.62, 7.2, 8.3, 9.0], "bonds_at_the_saddle": "C–H 1.65 Å", "log10_prefactor": 13.7}, {"step": "Ni(CH2CHCH2)(Cp)* → Ni(CH2CHCH2)Cp(g)", "rev-vdW-DF2": [1.16, 1.16, 5.3, 7.4, 8.8], "r²SCAN+rVV10": [1.26, 1.26, 4.2, 6.4, 8.0], "optB88-vdW": [1.27, 1.27, 4.2, 6.4, 8.0], "RPBE": [0.37, 0.37, 13.0, 13.1, 13.1], "log10_prefactor": 17.6}], "Al(CH3)3*": [{"step": "Al(CH3)3* → Al(CH3)2* + CH3*", "values": "as above"}, {"step": "Al(CH3)3* → Al(CH3)3(g)", "rev-vdW-DF2": [1.17, 1.17, 5.8, 7.8, 9.2], "r²SCAN+rVV10": [1.32, 1.32, 4.2, 6.5, 8.1], "optB88-vdW": [1.18, 1.18, 5.7, 7.8, 9.2], "RPBE": [0.38, 0.38, 13.0, 13.1, 13.1], "log10_prefactor": 18.1}], "H2*": [{"step": "H2* → H2(g)", "rev-vdW-DF2": [0.05, 0.05, 11.5, 11.4, 11.3], "r²SCAN+rVV10": [0.05, 0.05, 11.5, 11.4, 11.3], "optB88-vdW": [0.06, 0.06, 11.3, 11.3, 11.2], "RPBE": [-0.01, 0.0, 12.1, 11.9, 11.8], "log10_prefactor": 11.8}, {"step": "H2* → 2 H*", "values": "as above"}], "CH2CHCH2*": [{"step": "CH2CHCH2* → CH2CHCH* + H*", "rev-vdW-DF2": [0.15, 1.32, 1.0, 3.2, 4.8], "r²SCAN+rVV10": [0.07, 1.4, 0.2, 2.6, 4.2], "optB88-vdW": [0.13, 1.33, 1.0, 3.2, 4.8], "RPBE": [0.14, 1.32, 1.0, 3.2, 4.8], "bonds_at_the_saddle": "C–H 1.60 Å", "log10_prefactor": 14.8}], "(Cp)*": [{"step": "(Cp)* → cyclo[CCHCHCHCH]* + H*", "rev-vdW-DF2": [0.04, 1.57, -2.0, 0.7, 2.6], "r²SCAN+rVV10": [0.0, 1.54, -1.6, 1.0, 2.9], "optB88-vdW": [-0.01, 1.61, -2.4, 0.3, 2.3], "RPBE": [-0.03, 1.7, -3.4, -0.5, 1.6], "bonds_at_the_saddle": "C–H 1.53 Å", "log10_prefactor": 14.5}, {"step": "(Cp)* → CHCHCHCHCH*", "rev-vdW-DF2": [0.2, 1.62, -3.2, -0.3, 1.7], "r²SCAN+rVV10": [0.08, 1.6, -3.1, -0.2, 1.8], "optB88-vdW": [0.13, 1.63, -3.4, -0.4, 1.7], "RPBE": [0.31, 1.69, -4.0, -1.0, 1.2], "bonds_at_the_saddle": "C–C 2.15 Å", "log10_prefactor": 13.9}], "CH3*": [{"step": "CH3* → CH2* + H*", "rev-vdW-DF2": [-0.02, 1.44, -1.7, 0.7, 2.4], "r²SCAN+rVV10": [0.0, 1.56, -2.9, -0.3, 1.5], "optB88-vdW": [-0.07, 1.49, -2.2, 0.3, 2.1], "RPBE": [0.02, 1.5, -2.4, 0.2, 1.9], "bonds_at_the_saddle": "C–H 1.63 Å", "log10_prefactor": 13.4}, {"step": "CH3* → CH3(g)", "rev-vdW-DF2": [2.63, 2.63, -11.2, -6.5, -3.3], "r²SCAN+rVV10": [2.53, 2.53, -10.2, -5.7, -2.6], "optB88-vdW": [2.64, 2.64, -11.3, -6.7, -3.4], "RPBE": [2.27, 2.27, -7.3, -3.3, -0.6], "log10_prefactor": 16.6}]}, "the_precursor_alone": {"gases_given_off_less_taken_up_per_nm2": {"H2(g)": 5.0, "Ni(CH2CHCH2)Cp(g)": -2.7, "C2H2(g)": 0.44, "CH3CHCH2(g)": 0.12, "AlCp(g)": 0.06}, "left_on_each_nm2": {"cyclo[CCCHCHCH]*": 2.6, "CHCHCH*": 0.87, "CHCHCHCH*": 0.64, "Al(CH2CHCH2)*": 0.22, "CHCHCC*": 0.12, "CH2CCH*": 0.11}, "one_of_its_routes": "Ni2Al3(s) + Ni(CH2CHCH2)Cp(g) → 3 NiAl(s) + cyclo[CCCHCHCH]* + CHCHCH* + 2 H2(g)", "steps": [{"step": "Ni(CH2CHCH2)Cp(g) → Ni(CH2CHCH2)(Cp)*", "values": "as above"}, {"step": "Ni(CH2CHCH2)(Cp)* → Ni(cyclo[CCHCHCHCH])(CH2CHCH2)* + H*", "values": "as above"}, {"step": "Ni(cyclo[CCHCHCHCH])(CH2CHCH2)* → Ni(CH2CHCH2)* + cyclo[CCHCHCHCH]*", "rev-vdW-DF2": [-0.26, 0.42, 8.8, 9.5, 10.1], "r²SCAN+rVV10": [-0.23, 0.52, 7.8, 8.7, 9.3], "optB88-vdW": [-0.3, 0.34, 9.7, 10.3, 10.7], "RPBE": [-0.46, 0.34, 9.7, 10.2, 10.6], "bonds_at_the_saddle": "Ni–C 3.25 Å", "log10_prefactor": 13.2}, {"step": "cyclo[CCHCHCHCH]* → cyclo[CCCHCHCH]* + H*", "rev-vdW-DF2": [-0.36, 1.36, 0.0, 2.3, 3.9], "r²SCAN+rVV10": [-0.53, 1.3, 0.6], "optB88-vdW": [-0.41, 1.38, -0.2, 2.1, 3.7], "RPBE": [-0.24, 1.52, -1.7, 0.9, 2.7], "bonds_at_the_saddle": "C–H 1.65 Å", "log10_prefactor": 14.2}, {"step": "Ni(CH2CHCH2)* → Ni* + CH2CHCH2*", "rev-vdW-DF2": [0.06, 0.85, 3.9, 6.5], "r²SCAN+rVV10": [0.36, 1.11, 1.1], "optB88-vdW": [-0.05, 0.74, 5.0, 6.4, 7.3], "RPBE": [0.15, 0.87, 3.6, 6.4], "bonds_at_the_saddle": "Ni–C 3.35 Å", "log10_prefactor": 12.9}, {"step": "CH2CHCH2* → CH2CHCH* + H*", "values": "as above"}, {"step": "CH2CHCH* → CHCHCH* + H*", "rev-vdW-DF2": [-0.25, 1.1, 3.0, 4.8, 6.1], "r²SCAN+rVV10": [-0.31, 1.26, 1.3, 3.4, 4.9], "optB88-vdW": [-0.31, 1.07, 3.4, 5.1], "RPBE": [-0.08, 1.21, 1.9, 3.9, 5.3], "bonds_at_the_saddle": "C–H 1.71 Å", "log10_prefactor": 14.5}, {"step": "2 H* → H2*", "times": "2", "rev-vdW-DF2": [0.8, 2.4, 5.6], "r²SCAN+rVV10": [0.92, 1.19, 0.9, 3.0, 4.5], "optB88-vdW": [0.87, 1.13, 1.5, 3.5, 5.0], "RPBE": [0.73, 2.3, 5.6], "bonds_at_the_saddle": "H–H 0.92 Å", "log10_prefactor": 13.4}, {"step": "H2* → H2(g)", "times": "2", "values": "as above"}, {"step": "Ni* → Ni(s)", "values": "as above"}, {"step": "Ni2Al3(s) → 2 NiAl(s) + Al*", "reaction_energy_eV": {"rev-vdW-DF2": 0.41, "r²SCAN+rVV10": 0.47, "optB88-vdW": 0.44, "RPBE": 0.33}}, {"step": "1/3 Ni(s) + Al* → 1/3 NiAl3(s)", "times": "3", "reaction_energy_eV": {"rev-vdW-DF2": -0.47, "r²SCAN+rVV10": -0.54, "optB88-vdW": -0.41, "RPBE": -0.43}}, {"step": "1/2 NiAl3(s) → 1/2 NiAl(s) + Al*", "times": "2", "reaction_energy_eV": {"rev-vdW-DF2": 0.09, "r²SCAN+rVV10": 0.14, "optB88-vdW": 0.04, "RPBE": 0.05}}]}, "by_thermodynamics": {"about": "Each reactant's most favourable overall reaction by itself or with the film, whatever its rate, among the calculated solids and this network's gases, by rev-vdW-DF2's free energy at 300 °C.", "Ni(CH2CHCH2)Cp": {"reaction": "Ni2Al3(s) + Ni(CH2CHCH2)Cp(g) → 3 NiAl(s) + 11/2 C(s) + 5/2 CH4(g)", "electronic energy, and free energy at 200, 300 and 400 °C with each gas at 1 bar, in eV": {"rev-vdW-DF2": [-5.21, -6.0, -6.15, -6.29], "r²SCAN+rVV10": [-5.39, -6.18, -6.33, -6.47], "optB88-vdW": [-5.21, -6.0, -6.15, -6.29], "RPBE": [-4.42, -5.21, -5.36, -5.5]}, "agreement": "The functionals agree on the sign at 300 °C, where they differ by up to 0.97 eV, or 16% of its mean size."}, "Al(CH3)3": {"reaction": "Al(CH3)3(g) → 1/4 Al4C3(s) + 9/4 CH4(g)", "electronic energy, and free energy at 200, 300 and 400 °C with each gas at 1 bar, in eV": {"rev-vdW-DF2": [-1.58, -1.92, -1.98, -2.05], "r²SCAN+rVV10": [-1.71, -2.04, -2.11, -2.17], "optB88-vdW": [-1.54, -1.87, -1.94, -2.01], "RPBE": [-1.28, -1.62, -1.69, -1.75]}, "agreement": "The functionals agree on the sign at 300 °C, where they differ by up to 0.42 eV, or 22% of its mean size."}, "H2": "none"}, "decomposition_in_the_gas": {"method": "Single points in Gaussian bases in our DFT code, on PBE0-D3(BJ) structures, for the single steps that a search with the learned potential OrbMol-v2 found likeliest. Saddles have transition-state theory's rates, and bonds that break without one a ceiling, from rejoining at every collision. The rates are for 10 Pa of the vapour in 100 Pa of N2, and are forward ones alone, so less is lost where the products rejoin. Surfaces, chains and routes of several steps aren't counted, and can be far faster. Against 5 measured rates of silanes' and aluminium alkyls' eliminations at high pressure, the rates were off by a mean factor of 18.1 in ωB97M-V, 19.8 in PBE0-D3(BJ) and 86.0 in r²SCAN-D4. As free-energy barriers, in ωB97M-V, 8 differences between them of over 0.2 eV (0.68 on average) were 29% off, and 100% had the right sign. So ωB97M-V missed our pass mark (tenfold, with differences under 50% off and 85% right in sign). No transition metal's rate was checked, nor the slowing at low pressure. These rates aren't in the simulation.", "Ni(CH2CHCH2)Cp": {"fastest_at_400_°C": "Ni(CH2CHCH2)Cp → NiHCp + CH2CCH2", "doubts": ["Some of these results are doubtful; see the notes after them."], "log10 of a ceiling on the calculated channels' forward rate per second at 200, 300 and 400 °C": {"ωB97M-V": [-7.3, -2.6, 0.7], "PBE0-D3(BJ)": [-8.6, -3.6, -0.2], "r²SCAN-D4": [-12.4, -6.8, -2.9], "ωB97M(2)": [-23.1, -15.6, -10.4], "CCSD(T)": [-15.0, -8.9, -4.7]}, "notes_on_the_results": {"doubts": ["The fastest channel, Ni(CH2CHCH2)Cp → NiHCp + CH2CCH2, needs a change of spin, so its real rate may be lower by many powers of ten.", "ωB97M-V's energy of Ni(CH2CHCH2)Cp → NiHCp + CH2CCH2 is 70 kJ/mol below CCSD(T)'s 337 (both electronic), so the main value is unsure.", "The energy of Ni(CH2CHCH2)Cp → NiHCp + CH2CCH2 by ωB97M(2) lies 97 kJ/mol outside the other functionals' 267 to 313 (all electronic). Either side may be wrong."]}}, "Al(CH3)3": {"fastest_at_400_°C": "Al(CH3)3 → Al(CH3)2 + CH3", "log10 of a ceiling on the calculated channels' forward rate per second at 200, 300 and 400 °C": {"ωB97M-V": [-21.6, -14.8, -9.9], "PBE0-D3(BJ)": [-18.9, -12.6, -8.1], "r²SCAN-D4": [-17.6, -11.4, -7.1], "ωB97M(2)": [-21.1, -14.3, -9.6], "CCSD(T)": [-20.3, -13.7, -9.0]}}, "H2": {"fastest_at_400_°C": "H2 → 2 H", "log10 of a ceiling on the calculated channels' forward rate per second at 200, 300 and 400 °C": {"ωB97M-V": [-39.8, -31.6, -25.8], "PBE0-D3(BJ)": [-38.0, -30.1, -24.5], "r²SCAN-D4": [-39.4, -31.3, -25.6], "ωB97M(2)": [-39.8, -31.6, -25.8], "CCSD(T)": [-40.2, -31.9, -26.1]}}}}, "simulated_growth": {"about": "Simulated every 25 °C. Growth is the metal's atoms a nm² in the last cycle, and counts from 0.15. It's unlimited, as in chemical vapour deposition, if it's over 30 or if a dose of the precursor by itself still deposits over a quarter as much after 200 to 1,900 s of it, on the shared steps, which lack any traps or routes that this cycle's add. That deposit may then still be changing, by tenfold or more. What one reactant deposits otherwise is named at about that share, and etching is a net loss of the metal. Such rates assume an endless supply of gas. Self-limited growth needn't be saturated, since the cycle may clear the residues that stop a reactant by itself. A window is where growth is self-limited, the metal's share of the deposit is within 9 at.% of the film's, the precursor doesn't go on depositing with its residues, and no foreign solid is named. One is named only if it's favoured at the end of every dose (in unlimited growth, of the precursor's), among the elements and the incomplete set of compounds, nearly all binary, that were calculated. The face also has to hold over one atom a nm² of each of its foreign elements, even if only in whole ligands, so a solid may be favoured within a window too. Of several, the one that gains most for each of its atoms is named, though another may be more stable. All four functionals put every checked deposition from a halide, a carbonyl or RuO4 too far uphill, by about half of its enthalpy's mean size, so a lack of growth, or etching, may be false even where they agree.", "doubt": "Any metal from the precursor by itself grows at this compound face's rates, though it would soon cover the face, so such growth may be false. The precursor's carbon has no sink in the model's main runs, so any that stays shuts the face, and limits the growth by assumption. A lack of deposition by the precursor alone, or a window's upper end, is therefore no sign that it's stable. Only bare C atoms and chains become graphite, so any other fragments can jam the face, and delay that by over 100 K.", "rev-vdW-DF2": {"°C": [100, 150, 200, 250, 300, 350], "Ni in a cycle": [0, 0, 0, 0, 0, 0, 0], "Al in a cycle": [0, 0, 0, 0, 0.02, 3.8], "Ni from the precursor alone, with no sink for its carbon": [0.017, 0, 0, 0, 0, 0, -0.011], "Ni from the precursor alone, if its residues can form solids, and its carbon graphite, with no barrier": [0.017, 0, 0, 0, 0, 0, -0.011], "atoms from Al(CH3)3 alone, in one dose after a long exposure of the clean face": [0, 0, 0, 0, 0.0087, 0.39, 3.5], "still_changing_in_the_last_cycle": "250 and 300 to 325 °C", "at_350_°C_where_the_cycles_give_no_growth": {"most_limiting_step": "None was found within a few cycles, but making cyclo[CCHCHCHCH]* + H* → (Cp)* ten times faster both ways helps later. Over the last 20 of 200 more cycles the mean growth is 0.0011 with that haste, and 0.00033 without. No other step was followed so long."}}, "r²SCAN+rVV10": {"°C": [100, 150, 200, 250, 300, 350], "Ni in a cycle": [0, 0, 0, 0, 0, 0, 0], "Al in a cycle": [0, 0, 0, 0.043, 8.7, 68], "Ni from the precursor alone, with no sink for its carbon": [0, 0, 0, 0, 0, 0], "Ni from the precursor alone, if its residues can form solids, and its carbon graphite, with no barrier": [0, 0, 0, 0, 0, 0], "atoms from Al(CH3)3 alone, in one dose after a long exposure of the clean face": [0, 0, 0, 0.041, 0.77, 8.7, 42], "still_changing_in_the_last_cycle": "225 °C", "at_300_°C_where_the_cycles_give_no_growth": {"most_limiting_step": "The face is still slowly filling with C, of which the doses remove less than they bring."}}, "optB88-vdW": {"outcomes": {"50 to 75 °C": "no growth of Ni2Al3", "100 to 325 °C": "no growth of Ni2Al3, with solid C favoured", "350 to 375 °C": "no growth of Ni2Al3, with solid C favoured; the co-reactant by itself, from the clean face, goes on depositing its own metal", "400 to 475 °C": "the cycles deposit an excess of the co-reactant's metal, with solid C favoured; the co-reactant by itself, from the clean face, goes on depositing its own metal", "500 to 575 °C": "the cycles deposit an excess of the co-reactant's metal, off the film's composition, with solid Al4C3 favoured; the co-reactant by itself, from the clean face, goes on depositing its own metal"}, "°C": [100, 150, 200, 250, 300, 350], "Ni in a cycle": [0, 0.0083, 0, 0, 0, 0], "Al in a cycle": [0, -0.012, 0, 0.006], "Ni from the precursor alone, with no sink for its carbon": [0, 0.013, 0, 0, 0, 0, 0], "Ni from the precursor alone, if its residues can form solids, and its carbon graphite, with no barrier": [0, 0.013, 0, 0, 0, 0, 0], "atoms from Al(CH3)3 alone, in one dose after a long exposure of the clean face": [0, 0, 0, 0, 0.015, 0.28, 2.5], "still_changing_in_the_last_cycle": "150 to 175, 250 and 325 °C", "at_375_°C_where_the_cycles_give_no_growth": {"most_limiting_step": "The face is still slowly filling with C, of which the doses remove less than they bring."}}, "RPBE": {"outcomes": {"50 to 100 °C": "no growth of Ni2Al3", "125 to 275 °C": "no growth of Ni2Al3, with solid C favoured", "300 to 325 °C": "no growth of Ni2Al3, with solid C favoured; the co-reactant by itself, from the clean face, goes on depositing its own metal", "350 to 525 °C": "the cycles deposit an excess of the co-reactant's metal, with solid C favoured; the co-reactant by itself, from the clean face, goes on depositing its own metal", "550 °C": "the cycles deposit an excess of the co-reactant's metal, with solid Al4C3 favoured; the co-reactant by itself, from the clean face, goes on depositing its own metal", "575 to 650 °C": "the cycles deposit an excess of the co-reactant's metal, with solid C favoured; the co-reactant by itself, from the clean face, goes on depositing its own metal"}, "°C": [100, 150, 200, 250, 300, 350], "Ni in a cycle": [0, 0, 0, 0, 0, 0, 0.018], "Al in a cycle": [-0.0053, 0, 0, 0, 3.2, 25], "Ni from the precursor alone, with no sink for its carbon": [0, 0, 0, 0.0058, 0, 0.0056, -0.0099], "Ni from the precursor alone, if its residues can form solids, and its carbon graphite, with no barrier": [0, 0, 0, 0.0058, 0, 0.012, 0], "atoms from Al(CH3)3 alone, in one dose after a long exposure of the clean face": [0, 0, 0, 0.016, 0.31, 3.5, 4.7], "still_changing_in_the_last_cycle": "300 °C", "at_325_°C_where_the_cycles_give_no_growth": {"most_limiting_step": "The face is still slowly filling with C, of which the doses remove less than they bring."}}}, "one_simulated_cycle": {"about": "Only the largest amounts are given.", "doses": [{"dose": "Ni(CH2CHCH2)Cp", "gases_given_off_less_taken_up": {"CH3(g)": 0.05, "Al(CH3)3(g)": 0.049}, "left_after_its_purge": {"Al(CH3)*": 2.4}, "change_in_solids": {"Al(s)": 0.15}}, {"dose": "Al(CH3)3", "gases_given_off_less_taken_up": {"Al(CH3)3(g)": -4.5, "AlH(CH3)2(g)": 0.047}, "left_after_its_purge": {"Al(CH3)*": 4.8}, "change_in_solids": {"Al(s)": 2.0}}, {"dose": "H2", "gases_given_off_less_taken_up": {"CH4(g)": 0.7, "H2(g)": -0.54, "AlH(CH3)2(g)": 0.33, "Al(CH3)3(g)": 0.26, "CH3(g)": 0.15}, "left_after_its_purge": {"Al(CH3)*": 2.5}, "change_in_solids": {"Al(s)": 1.7}}]}, "simulated_window_up_to_400_°C": {"rev-vdW-DF2": "none", "r²SCAN+rVV10": "none", "optB88-vdW": "none", "RPBE": "none", "agreement": "No functional has one.", "rev-vdW-DF2, if every adsorbate crowds every other": "none"}}